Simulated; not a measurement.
{"formula": "Y2VO4(AsO4)", "space_group": "I-4m2", "property": "phonon spectrum", "method": {"name": "harmonic phonons by finite displacements in r²SCAN", "program": "The DFT code for the forces and phonopy 4.13 for the dynamical matrices, with our own scripts for the force constants, their interpolation and the sums", "known_error": "In our tests of r²SCAN on insulators without moments, the highest optical frequency at Γ, without any longitudinal shift, was typically 1.3% from the measured one (91 crystals) and the entropy at 298 K 1.2% (62), with nine in ten within about 6 and 4%, but one soft polar mode was 30% too low. Those tests had phonopy's usual interpolation, and not this one, which hasn't been tested against measurement. It's least sure for the softest sound waves, which it can make too stiff or too soft, and so for the displacements, above all in layers, chains or molecules."}, "notes": ["The force constants are from frozen waves at 4 distinct wavevectors, on a superlattice that is at least 11 Å across.", "The LO–TO splitting is from Born charges and ε∞ found by perturbation theory with r²SCAN.", "The optical frequencies at Γ are without the shift of the longitudinal modes.", "The sums over the modes are given whether or not the crystal survives to each temperature, and leave out anharmonicity and thermal expansion.", "An instability between the calculated wavevectors could be missed, as could a weak one to a uniform strain.", "The Debye temperature is that of a Debye spectrum with the same mean frequency, and can lie far from the usual one, which rests on the sound waves.", "Wavevectors q are in the reciprocal axes of the conventional cell.", "The remaining notes are on the crystal's structure and ground state.", "In our tests on thirteen oxides of pentavalent V, the gap in r²SCAN was from 13% narrower than the measured one to 30% wider, and more often wider."], "structure": {"cell": {"a": 7.099, "c": 6.291}, "sites": [["Y", "2a", 0, 0, 0], ["Y", "2c", 0, 0.5, 0.25], ["V", "2b", 0, 0, 0.5], ["As", "2d", 0, 0.5, 0.75], ["O", "8i", 0.1837, 0, 0.6747], ["O", "8i", 0.3187, 0, 0.0765]], "relaxed_in": "r²SCAN", "starting_structure": "a calculated one, made by putting other elements into a structure from the Materials Project or the Crystallography Open Database and relaxing it with the learned potential PET-OMat"}, "values": {"has_imaginary_modes": false, "highest_frequency_cm-1": 955, "optical_frequencies_at_gamma_cm-1": [91, 131, 131, 161, 167, 167, 190, 205, 205, 248, 248, 253, 253, 259, 293, 293, 313, 313, 344, 388, 408, 408, 450, 470, 494, 791, 791, 829, 837, 837, 860, 874, 912], "highest_longitudinal_frequency_at_gamma_cm-1": 953, "frequencies_at_zone_boundary_cm-1": {"q = (0, 0, 1)": [63, 63, 124, 127, 153, 153, 180, 180, 182, 189, 190, 190, 249, 257, 266, 266, 272, 281, 281, 291, 314, 314, 406, 406, 426, 430, 475, 494, 787, 787, 848, 848, 869, 896, 907, 909], "q = (1/2, 0, 1/2)": [89, 106, 129, 130, 137, 138, 160, 167, 198, 209, 218, 221, 239, 253, 256, 258, 274, 278, 294, 312, 324, 347, 382, 397, 410, 429, 477, 519, 796, 802, 835, 835, 846, 875, 904, 949], "q = (1/2, 1/2, 0)": [98, 106, 137, 139, 161, 161, 164, 172, 175, 177, 198, 202, 242, 245, 253, 255, 256, 269, 294, 307, 336, 342, 374, 414, 432, 447, 477, 484, 801, 818, 840, 863, 868, 874, 903, 917]}, "dispersion_cm-1": {"(ζ, 0, 0)": {"ζ = 0": [0, 0, 0, 91, 131, 131, 161, 167, 167, 191, 205, 243, 248, 248, 253, 253, 259, 293, 307, 313, 338, 344, 388, 408, 423, 450, 470, 494, 791, 829, 831, 837, 860, 874, 912, 925], "ζ = 1/2*": [46, 82, 130, 135, 145, 152, 159, 172, 179, 184, 200, 212, 243, 251, 254, 258, 259, 272, 294, 311, 322, 339, 400, 410, 414, 453, 468, 495, 791, 815, 843, 847, 868, 880, 906, 919], "ζ = 1": [63, 63, 124, 127, 153, 153, 180, 180, 182, 189, 190, 190, 249, 257, 266, 266, 272, 281, 281, 291, 314, 314, 406, 406, 426, 430, 475, 494, 787, 787, 848, 848, 869, 896, 907, 909]}, "(ζ, ζ, 0)": {"ζ = 0": [0, 0, 0, 91, 131, 131, 161, 167, 167, 191, 205, 243, 248, 248, 253, 253, 259, 293, 307, 313, 338, 344, 388, 408, 423, 450, 470, 494, 791, 829, 831, 837, 860, 874, 912, 925], "ζ = 1/4*": [59, 74, 96, 115, 139, 147, 153, 174, 177, 186, 198, 227, 244, 247, 253, 256, 261, 286, 292, 321, 330, 339, 391, 405, 421, 462, 462, 491, 795, 823, 839, 847, 861, 875, 907, 924], "ζ = 1/2": [98, 106, 137, 139, 161, 161, 164, 172, 175, 177, 198, 202, 242, 245, 253, 255, 256, 269, 294, 307, 336, 342, 374, 414, 432, 447, 477, 484, 801, 818, 840, 863, 868, 874, 903, 917]}, "(0, 0, ζ)": {"ζ = 0": [0, 0, 0, 91, 131, 131, 162, 167, 167, 191, 205, 205, 248, 253, 253, 259, 293, 293, 313, 313, 344, 355, 388, 408, 408, 470, 473, 501, 791, 791, 837, 837, 857, 874, 912, 953], "ζ = 1/2*": [90, 90, 107, 107, 121, 144, 144, 178, 199, 203, 225, 225, 228, 259, 264, 264, 276, 298, 298, 320, 320, 322, 394, 394, 394, 432, 477, 526, 795, 795, 837, 837, 838, 873, 910, 954], "ζ = 1": [63, 63, 124, 127, 153, 153, 180, 180, 182, 189, 190, 190, 249, 257, 266, 266, 272, 281, 281, 291, 314, 314, 406, 406, 426, 430, 475, 494, 787, 787, 848, 848, 869, 896, 907, 909]}}, "density_of_states": {"bin_width_cm-1": 50, "percent_of_modes": [0, 3, 12, 13, 9, 15, 8, 4, 7, 4, 2, 0, 0, 0, 0, 3, 8, 6, 5, 0]}, "mean_frequency_cm-1": 393, "mean_frequency_by_element_cm-1": {"Y": 188, "V": 434, "As": 339, "O": 446}, "debye_temperature_of_the_mean_frequency_K": 754, "widest_gap_cm-1": 261, "branch_groups": [{"branches": 28, "range_cm-1": [0, 526], "kinetic_energy_percent": {"O": 62, "Y": 21}}, {"branches": 8, "range_cm-1": [787, 955], "kinetic_energy_percent": {"O": 82, "V": 12}}], "zero_point_energy_meV_per_atom": 73.1, "vibrational_free_energy_meV_per_atom": {"50 K": 73, "100 K": 72, "200 K": 63, "298 K": 47, "600 K": -37, "1000 K": -202}, "vibrational_entropy_J_per_K_mol_atoms": {"50 K": 0.9, "100 K": 4.4, "200 K": 12.3, "298 K": 18.9, "600 K": 33.4, "1000 K": 45.4}, "isochoric_heat_capacity_J_per_K_mol_atoms": {"50 K": 2.5, "100 K": 8.0, "200 K": 14.8, "298 K": 18.3, "600 K": 22.6, "1000 K": 24.0}, "isochoric_specific_heat_at_298_K_J_per_g_K": 0.51, "mean_on_site_force_constant_N_per_m": {"Y": 218, "V": 826, "As": 799, "O": 257}, "rms_displacement_along_one_axis_at_298_K_Å": {"Y": 0.066, "V": 0.064, "As": 0.064, "O": 0.092}, "rms_displacement_along_one_axis_at_0_K_Å": {"Y": 0.035, "V": 0.036, "As": 0.034, "O": 0.06}, "rms_displacement_by_axis_at_298_K_Å": {"Y": {"c": 0.06, "perpendicular to c": 0.069}, "V": {"c": 0.054, "perpendicular to c": 0.068}, "As": {"c": 0.054, "perpendicular to c": 0.068}, "O": {"c": 0.08, "perpendicular to c": 0.098}}}, "ground_state": {"method": "r²SCAN", "program": "dft", "energy_above_hull_meV_per_atom": 0, "magnetic_order": "none"}, "notes_on_the_results": {"notes": ["For the interpolation, each force constant, apart from the dipoles' part, which is summed by Ewald's method, is shared among its pair's periodic images, with weights that fall as the seventh power of their distance, and the shares are then adjusted to meet Born and Huang's conditions of rotational invariance and zero stress. That leaves the modes at the superlattice's own wavevectors as they were calculated.", "The zone's boundary is listed only where a wave doubles the cell. The softest mode there has 47% of its kinetic energy on Y, 24% on O, 17% on As and 11% on V, and moves the atoms mostly perpendicular to c. Y moves furthest.", "The dispersion's lines are in the reciprocal axes of the conventional cell, and run from Γ up to the wave that doubles the primitive cell. A point with * is interpolated, which is least sure for the lowest branches, and can make a real mode imaginary, or an imaginary one real. At ζ = 0 the longitudinal modes have their shift for that direction."]}, "run_times": {"this_property": ["r²SCAN single point, 55 runs: from 9 s (12 atoms, 4×4×4 k-mesh) to 26 s (24 atoms, 32 k-points) on 4 vCPUs (AMD EPYC), summing to 18 min.", "r²SCAN DFPT permittivity and Born charges with their ground state (12 atoms, 4×4×4 k-mesh, further k-points of its own for the field's response): 18 s on 4 vCPUs (AMD EPYC).", "phonopy, phonon spectrum and thermal properties from given force constants (12 atoms): 4 s on 4 vCPUs (AMD EPYC).", "phonopy, phonon spectrum and thermal properties from given force constants (12 atoms): 28 s on 1 vCPU (Intel Xeon).", "phonopy, phonon density of states from given force constants (12 atoms): 11 s on 1 vCPU (Intel Xeon).", "phonopy, phonon dispersion from given force constants (12 atoms): 1 s on 1 vCPU (Intel Xeon).", "Together these used 75 vCPU-minutes."]}}